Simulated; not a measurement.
{"formula": "TbAgSe2", "space_group": "I4_1md", "property": "large polarons", "method": {"name": "r²SCAN, by Fröhlich's model and Feynman's solution of it, from the band masses, the Born charges and the vibrations at Γ", "program": "our DFT code", "known_error": "In our tests on six simple semiconductors and halides, the electrons' coupling lay within 20% of the value that follows from measurements in five (listed by Devreese, arXiv:cond-mat/0004497) and was half of it in CuCl (whose measured phonon we took from memory), and holes, edges of d or f bands and compounds of Pb, Bi or Po weren't tested; none of those tests used our PAW files with 4f in the core."}, "notes": ["The remaining notes are on the crystal's structure and ground state.", "Tb is calculated as trivalent, with its 4f electrons held in the core, so their moment and levels are left out. Its PAW file is pslibrary's, regenerated with an added f projector that was set by agreement with VASP.", "r²SCAN puts Cu's and Ag's filled d levels too high, so such a compound's gap is typically 0.6 to 1.1 eV too narrow, and can close."], "caution": "Some of these results are doubtful; see the notes after them.", "structure": {"cell": {"a": 5.677, "c": 12.34}, "sites": [["Ag", "4a", 0, 0, 0], ["Tb", "4a", 0, 0, 0.4642], ["Se", "4a", 0, 0, 0.2293], ["Se", "4a", 0, 0, 0.6956]], "relaxed_in": "r²SCAN", "starting_structure": "a calculated one from the Materials Project"}, "values": {"electron_frohlich_coupling": null, "electron_polaron_binding_meV": null, "electron_polaron_mass_m_e": null, "hole_frohlich_coupling": null, "hole_polaron_binding_meV": null, "hole_polaron_mass_m_e": null, "mean_longitudinal_polar_phonon_meV": null}, "ground_state": {"method": "r²SCAN", "program": "our DFT code", "energy_above_hull_meV_per_atom": 39, "magnetic_order_without_4f_moments": "none"}, "notes_on_the_results": {"notes": ["A vibration at Γ is imaginary, at 22i cm⁻¹, so the crystal would distort. That vibration's kinetic energy is 79% Ag and 11% Se. The model can't be solved with that vibration. ε∞, which doesn't depend on the vibrations, is 7.99.", "The remaining notes are on the crystal's structure and ground state.", "The crystal's relaxation moved far from the starting structure.", "The crystal lies 39 meV per atom above another structure of this formula, one built by analogy with a form of TbAgTe₂, in space group P-42_1m."]}, "run_times": {"this_property": ["Our DFT code, r²SCAN DFPT Γ-point phonons, permittivity and Born charges with their ground state (8 atoms, 75 k-points, 144-point k-mesh for the field's response in a reduced basis): 4.2 min on 16 vCPUs (AMD EPYC).", "Our DFT code, r²SCAN DFPT permittivity and Born charges with their ground state (8 atoms, 288 k-points, 1,152-point k-mesh for the field's response in a reduced basis): 3.7 min on 16 vCPUs (AMD EPYC).", "Our DFT code, r²SCAN DFPT Γ-point phonons with their ground state (8 atoms, 288 k-points): 6.2 min on 16 vCPUs (AMD EPYC).", "Our DFT code, r²SCAN single point with band energies, 3 runs (8 atoms, 75 k-points): from 9 s (bands at 11 k-points) to 18 s (bands at 42 k-points) on 4 vCPUs (AMD EPYC), summing to 45 s.", "Together these used 3.8 vCPU-hours."]}}